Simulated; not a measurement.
{"formula": "CeTh2N4", "space_group": "Pbam", "property": "electric field gradients and quadrupole couplings", "method": {"name": "r²SCAN", "program": "dft", "known_error": "In our tests on 74 crystals, 83 quadrupole couplings of various elements lay typically 10% from the measured ones, and within 25% four times in five, though small ones can be far off."}, "notes": ["The gradients are for atoms at rest. Vzz is the tensor's principal value of largest size. A coupling is the size of eQVzz/h, for the isotope's tabulated quadrupole moment Q (Stone, IAEA, INDC(NDS)-0833, 2021). A site's number counts its element's sites in the structure's order.", "Spin–orbit coupling is left out, which can move the gradients at and beside Ce and Th. In our tests it moved some heavy elements' by next to nothing, and Bi's in Bi₂Se₃ by over half.", "We haven't compared a gradient at Th with measurement, so the known error doesn't cover it.", "The remaining notes are on the crystal's structure and ground state.", "The gap in r²SCAN is typically 20 to 30% too narrow, by our tests.", "With spin–orbit coupling a gap in r²SCAN is usually too narrow, so it needn't be nearer the real one than the gap without."], "values": {"sites": {"Ce": {"Vzz_1e21_V_per_m2": 21.2, "asymmetry": 0.21}, "Th": {"Vzz_1e21_V_per_m2": -31.7, "asymmetry": 0.57, "isotope": "229Th", "quadrupole_coupling_size_MHz": 2381, "highest_NQR_line_MHz": 676}, "N1": {"Vzz_1e21_V_per_m2": 0.41, "asymmetry": 0.52, "Vzz_axis": "towards a neighbouring Ce", "isotope": "14N", "quadrupole_coupling_size_MHz": 0.204, "highest_NQR_line_MHz": 0.18}, "N2": {"Vzz_1e21_V_per_m2": -1.13, "asymmetry": 0.37, "Vzz_axis": "towards a neighbouring Th", "isotope": "14N", "quadrupole_coupling_size_MHz": 0.556, "highest_NQR_line_MHz": 0.469}}}, "structure": {"cell": {"a": 6.051, "b": 10.517, "c": 3.622}, "sites": [["Ce", "2a", 0, 0, 0], ["Th", "4h", 0.0515, 0.3291, 0.5], ["N", "4g", 0.1751, 0.7956, 0], ["N", "4h", 0.2447, 0.529, 0.5]], "relaxed_in": "r²SCAN", "starting_structure": "a calculated one from the Alexandria database"}, "ground_state": {"method": "r²SCAN", "program": "dft", "energy_above_hull_meV_per_atom": 14, "magnetic_order": "none"}, "notes_on_the_results": {"notes": ["By Löwdin's projections, N1's p orbital along the axis of Vzz holds 1.36 electrons, and the two across it 1.37 each on average; N2's p orbital along the axis of Vzz holds 1.35 electrons, and the two across it 1.35 each on average. These counts move charge from anions to cations, so they compare only between sites with like neighbours, and to about 0.03 electron. In our tests an imbalance of under 0.2 electron followed the gradient poorly."]}, "run_times": {"this_property": ["r²SCAN single point with electric field gradients (14 atoms, 162 k-points): 49 s on 4 vCPUs (Intel Xeon).", "r²SCAN single point (14 atoms, 162 k-points): 31 s on 4 vCPUs (Intel Xeon).", "Together these used 5.3 vCPU-minutes."]}}